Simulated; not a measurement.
{"formula": "TaNbCrMn", "space_group": "F-43m", "property": "orbital make-up of the electronic states", "method": {"name": "r²SCAN, with Löwdin's projections of the states", "program": "our DFT code", "known_error": "In our tests on 61 crystals, our DFT code and VASP agreed within 0.05 eV on a centre and 1 point on a share nine times in ten, but another choice of orbitals often changes a share by 10 to 60% of itself, and typically moves a centre by 0.1 eV, or by 0.3 for an early metal's d and 0.7 for a metal's p."}, "notes": ["Our DFT code projects the states on free atoms' orbitals, made orthogonal by Löwdin's method, and our own script averages over energy, so counts and shares are approximate.", "A shell's centre is the mean energy of the middle 80% of its filled states, over all its element's atoms, and its marks are the means around their 10% and 90% points. Its count includes its share of the bonds, so a formally empty shell has one too.", "Energies are from the Fermi level, and states are counted down to −12 eV, or −17 for Ta 5d, Nb 4d and Cr 3d. A shell may have gaps between its marks, so its centre is a mean and needn't be a level. Weight in a distant band can pull a mark far out, and the centre too.", "Densities of states are of both spins, and are converged to about 5%, except beside narrow peaks and in dips. Those at the Fermi level are averaged over about 0.1 eV, so beside a steep edge they take in its tail.", "The rest of the states lies in shells that aren't named, such as most elements' outer s, or in no orbital, as between the atoms. Most metals' empty p shells aren't projected on, so their neighbours' counts and shares take in part of that weight.", "These states are calculated without spin–orbit coupling, which would split Ta 5d.", "The remaining notes are on the crystal's structure and ground state.", "r²SCAN puts the magnetic metals Cr, Fe and Co too low in energy beside many of their compounds, so one that has been made can seem unstable, most of all where that element is among its competing phases.", "r²SCAN can give a metal moments that are too large, or that the real one lacks, and can choose the wrong order."], "structure": {"cell": {"a": 6.14}, "sites": [["Ta", "4a", 0, 0, 0], ["Nb", "4b", 0.5, 0.5, 0.5], ["Cr", "4c", 0.25, 0.25, 0.25], ["Mn", "4d", 0.75, 0.75, 0.75]], "relaxed_in": "r²SCAN", "starting_structure": "a calculated one from the Alexandria database"}, "values": {"filled_shells": {"Ta 5d": {"electrons_per_atom": 4.0, "centre_eV": -2.3, "lower_mark_eV": -3.9, "upper_mark_eV": -0.7}, "Nb 4d": {"electrons_per_atom": 4.3, "centre_eV": -2.39, "lower_mark_eV": -4.2, "upper_mark_eV": -0.8}, "Cr 3d": {"electrons_per_atom": 5.2, "centre_eV": -1.5, "lower_mark_eV": -3.4, "upper_mark_eV": -0.4}, "Mn 3d": {"electrons_per_atom": 5.9, "centre_eV": -1.7, "lower_mark_eV": -3.3, "upper_mark_eV": -0.5}}, "states_at_the_fermi_level_per_eV_per_atom": 0.52, "mean_states_per_eV_per_atom_in_ranges_from_the_fermi_level": {"−1.5 to 0 eV": 1.45, "−0.3 to 0 eV": 0.78, "0 to 0.3 eV": 0.4, "0 to 1.5 eV": 0.62}, "shares_at_the_fermi_level_percent": {"Cr 3d": 36, "Mn 3d": 23, "Nb 4d": 12, "Ta 5d": 12, "the rest": 17}, "states_at_the_fermi_level_per_eV_per_atom_of_its_element": {"Ta 5d": 0.24, "Nb 4d": 0.26, "Cr 3d": 0.74, "Mn 3d": 0.48}}, "ground_state": {"method": "r²SCAN", "program": "our DFT code", "energy_above_hull_meV_per_atom": 104, "magnetic_order": "ferromagnetic"}, "notes_on_the_results": {"notes": ["Within 1.5 eV of the Fermi level the density of states, per eV and atom and averaged over about 0.1 eV, is highest (1.95) at −1.05 eV. It stays above half of that from −2.53 to −0.28 eV, which reaches beyond those 1.5 eV. Within 1.5 eV of the Fermi level it is lowest (0.34) at +0.80 eV."]}, "run_times": {"this_property": ["Our DFT code, r²SCAN single point with density of states (4 atoms, 10×10×10 k-mesh, 19×19×19 k-mesh for the density of states, spin-polarised): 1.7 min on 4 vCPUs (Intel Xeon)."]}}